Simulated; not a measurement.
{"formula": "LaZrGa3", "space_group": "Cmcm", "property": "Bader charges", "method": {"name": "r²SCAN, with Bader's analysis of the density", "program": "our DFT code", "known_error": "In our tests on over 100 crystals, our DFT code's and VASP's mean charges of an element differed by 0.01 e in the median, and by about 0.3 e at most, in perchlorates, where our DFT code's match a calculation with all the electrons."}, "notes": ["Sites are numbered by element in the order of the structure's list, and are given only where an element's atoms differ by 0.05 e or more.", "A Bader charge is not an oxidation state: in a salt it's usually smaller, and in an alloy it also counts how the atoms share the space.", "Our own script averages the atoms' charges, and gives any maximum of the density on a bond between two like atoms of a non-metal or metalloid to those atoms.", "Electrons between the atoms, as in an electride, count as an atom's unless the density has a maximum there."], "values": {"mean_charges_e": {"La": 1.42, "Zr": 1.37, "Ga": -0.93}, "charges_of_unlike_sites_e": {"Ga1": -0.88, "Ga2": -0.7, "Ga3": -1.2}, "mean_basin_volumes_Å3": {"La": 22.7, "Zr": 18.2, "Ga": 22.9}}, "structure": {"cell": {"a": 4.217, "b": 25.294, "c": 4.108}, "sites": [["La", "4c", 0, 0.0771, 0.25], ["Zr", "4c", 0, 0.7943, 0.25], ["Ga", "4c", 0, 0.3738, 0.25], ["Ga", "4c", 0, 0.4747, 0.25], ["Ga", "4c", 0, 0.6846, 0.25]], "relaxed_in": "r²SCAN", "starting_structure": "a calculated one from the Alexandria database"}, "ground_state": {"method": "r²SCAN", "program": "our DFT code", "energy_above_hull_meV_per_atom": 89, "magnetic_order": "none"}, "run_times": {"this_property": ["Our DFT code, r²SCAN single point with Bader charges (10 atoms, 384 k-points): 44 s on 4 vCPUs (AMD EPYC)."]}}